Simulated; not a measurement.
{"material": "amorphous Hf₄₀Y₂₃Al₂₁Zr₁₆ oxynitride with 7% N", "nominal_atomic_percent": {"Al": 7.72, "Hf": 14.71, "N": 4.43, "O": 58.81, "Y": 8.46, "Zr": 5.88}, "how_its_cells_were_made": "The learned potential PET-MAD-S 1.6 cooled 6 melts of about 102 atoms (starting temperature 4300 to 4500 K) at 96 to 99 K/ps, with its pressure corrected to DFT's, to 45% of their starting temperature, and then to 300 K in a few ps. VASP, in r²SCAN+rVV10 without spin, then relaxed each glass's atoms and volume at 0 K. Springs kept the hot anions from pairing. So fast a quench leaves more disorder than a real glass has, and the composition may really crystallise or unmix.", "cell": "Number 1 of 6. One cell's values scatter about the glass's.", "atoms_in_the_cell": {"Al": 8, "Hf": 14, "N": 4, "O": 58, "Y": 8, "Zr": 6}, "structure": {"method": "A learned potential's quench, last relaxed in r²SCAN+rVV10 by our DFT code.", "cubic_cell_side_angstrom": 10.64, "positions_angstrom": {"Al": [[0.87, 9.24, 1.65], [8.95, 3.88, 6.88], [9.04, 9.08, 0.58], [1.49, 2.7, 7.83], [8.09, 9.02, 4.87], [2.02, 9.35, 3.94], [9.94, 1.22, 2.34], [5.63, 3.65, 7.31]], "Hf": [[3.98, 5.51, 1.76], [7.39, 1.11, 6.51], [6.68, 6.9, 9.81], [3.46, 6.15, 5.38], [1.23, 3.23, 0.39], [9.49, 5.58, 9.58], [9.28, 1.0, 9.7], [6.22, 0.28, 9.95], [1.89, 8.29, 8.09], [1.37, 6.8, 0.16], [4.97, 3.46, 4.19], [5.02, 8.57, 3.84], [0.78, 5.59, 7.15], [8.4, 3.67, 3.68]], "N": [[0.48, 6.85, 8.93], [1.83, 9.24, 10.41], [1.56, 5.38, 5.31], [7.78, 10.46, 0.42]], "O": [[10.47, 7.86, 0.95], [0.64, 1.84, 9.14], [0.12, 5.08, 0.4], [7.52, 1.93, 9.39], [3.64, 5.01, 3.71], [2.04, 10.56, 5.23], [7.87, 7.64, 0.82], [3.45, 9.64, 7.88], [10.0, 4.14, 8.31], [4.82, 9.69, 2.13], [8.56, 2.68, 5.64], [2.88, 1.61, 7.63], [0.72, 8.41, 3.3], [10.11, 4.57, 3.59], [9.15, 0.65, 7.48], [8.4, 7.07, 4.28], [3.19, 7.28, 9.65], [9.47, 5.46, 6.24], [7.54, 8.42, 6.46], [9.66, 9.66, 9.62], [0.59, 7.6, 6.52], [3.24, 2.49, 4.88], [0.88, 10.04, 7.65], [7.66, 4.8, 2.12], [4.11, 0.03, 10.35], [5.67, 8.71, 9.85], [2.25, 10.21, 2.37], [3.12, 8.02, 4.4], [5.75, 1.55, 0.84], [2.72, 2.02, 10.52], [9.75, 9.49, 5.37], [2.84, 7.27, 1.61], [8.35, 1.96, 2.68], [8.34, 7.09, 8.67], [5.25, 1.6, 3.55], [0.05, 1.41, 3.93], [0.59, 2.58, 6.34], [6.33, 10.63, 7.87], [4.92, 3.73, 2.04], [2.09, 4.3, 8.24], [5.36, 7.23, 5.39], [5.2, 5.76, 0.09], [5.61, 6.54, 8.12], [7.58, 0.15, 4.89], [2.93, 6.64, 7.3], [4.63, 4.66, 6.26], [10.21, 2.03, 0.76], [2.68, 4.96, 0.19], [5.02, 3.75, 8.95], [7.68, 5.1, 10.13], [5.4, 6.86, 2.58], [4.89, 9.94, 5.36], [1.92, 2.95, 2.17], [6.73, 4.48, 4.53], [7.03, 8.87, 3.41], [7.28, 4.22, 7.35], [10.0, 10.19, 1.79], [5.59, 2.18, 6.31]], "Y": [[10.6, 6.73, 4.44], [5.36, 8.73, 7.3], [9.49, 8.74, 7.65], [6.82, 0.37, 2.54], [7.13, 6.16, 6.2], [6.35, 3.58, 0.25], [1.29, 3.38, 4.26], [3.71, 1.35, 1.77]], "Zr": [[3.76, 0.9, 5.95], [3.84, 8.79, 0.42], [7.4, 6.72, 2.54], [0.1, 0.53, 5.87], [3.81, 5.42, 8.91], [2.34, 0.36, 9.29]]}}, "density": {"method": "The volume that VASP's r²SCAN+rVV10 gave after the learned potential's quench.", "known_error": "It was 4% from the measured density (root mean square) in 45 oxide glasses and dense films.", "g_per_cm3": 6.83}, "thermal_conductivity": {"method": "Calculated by the harmonic theory of Allen and Feldman, in r²SCAN+rVV10 without spin, by our plane-wave PAW DFT code. That relaxed the cell's atoms again at its volume, to 0.003 eV/Å, and found its force constants by perturbation theory, at 500 eV and Γ. They were interpolated to 4×4×4 wavevectors, with the long-ranged forces of the Born charges. A mode's diffusivity sums its couplings to the others by the heat flux, and we gave that sum's delta function a Gaussian's standard deviation of 1.2 meV, which is four spacings of the lower half of the modes. The modes have Bose–Einstein statistics, and the structure is frozen at every temperature. Anharmonicity, the long free paths of sound waves, any electrons' heat and a film's interfaces are left out.", "known_error": "It usually reads low, and it failed its check on films. For about 55 bulk oxide glasses at room temperature, it gave a median 0.8 of the measured value, and 0.65 to 1.1 for eight in ten. About a quarter of those were measured as diffusivities, which we multiplied by our own heat capacities. For 19 oxide and nitride films the median was 0.8 too, but that range was 0.5 to 1.6, and it predicted the changes between one laboratory's films no better than assuming none. In–Zn and In–Ga–Zn oxides read 0.45 to 0.75, and no oxide of Hf or Zr could be checked. Other temperatures are nearly unchecked, and the cold values can be much lower still, as Si₃N₄'s was at 100 K.", "at_300_k_w_per_m_k": 0.921, "along_x_y_and_z_at_300_k_w_per_m_k": [0.978, 0.886, 0.901], "by_temperature_w_per_m_k": {"100 K": 0.438, "150 K": 0.616, "200 K": 0.751, "250 K": 0.85, "300 K": 0.921, "400 K": 1.01, "500 K": 1.06, "600 K": 1.09}}, "dielectric_response": {"method": "Perturbation theory in r²SCAN+rVV10 by our DFT code, on a shifted 2×2×2 mesh, with the ions' part from the harmonic modes at Γ. One soft mode can dominate that part in a cell.", "known_error": "These weren't themselves checked against measurements. In 356 oxide cells both constants were a median 2% above those of a method in VASP, whose static constant erred by about 25% against measured oxides. That one was 1.6 to 1.8 times too high for five of nine films with much La or Zr, and only 0.4 to 0.6 of the four highest measured constants, those of Nb₂O₅, SrTa₂O₆, LaLuO₃ and a bismuth borate.", "electronic_dielectric_constant": 4.27, "static_dielectric_constant": 19.3, "mean_born_charges_e": {"Al": 2.97, "Hf": 4.73, "N": -2.94, "O": -2.39, "Y": 3.89, "Zr": 4.91}}, "run_times": ["r²SCAN+rVV10 relaxation, perturbation theory with a field and Allen–Feldman sums in our DFT code (98 atoms): 579 s on 16 vCPUs (AMD EPYC)."]}